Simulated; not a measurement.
{"property": "capture of carriers at a defect's level", "host": "4H-SiC", "formula": "SiC", "space_group": "P6_3mc", "defect": "Sc on a site of Si next to Si on a site of C", "symbol": "Sc_Si–Si_C", "level": "(+1/0)", "lies_on": "the quasi-cubic site of C and the quasi-cubic site of Si", "method": "Every value is calculated by DFT, and not measured, in our plane-wave PAW DFT code. Each is under its method's name: the screened hybrid HSE06; DD-r²SCAN, which is r²SCAN with a share of 1/ε∞ = 0.151 of unscreened exact exchange; the middle-range hybrid HISS; or plain r²SCAN, whose gap is too narrow. The cell has 160 sites, on r²SCAN's lattice, with a shifted 2×2×2 k-mesh and smooth cutoffs centred on 390 eV (HSE06, DD-r²SCAN, HISS and r²SCAN). Each charge's start came from a search of many sites, shapes and spins in r²SCAN and HSE06, on an earlier build. HSE06 relaxed those starts. To find two states that a downhill path joins, one charge's structure is then given the other charge and relaxed. Each method relaxed both states at those spins, and followed each along the line through the minima, with closed shells kept unpolarised. Lower electronic states were searched for at both minima's structures, and not at the other points. The points take a looser SCF tolerance than the default, which moved a test's energy by under 0.2 meV. Where the carrier leaves its orbital on the defect, the difference of the two curves is extended as a straight line. Levels have Kumagai and Oba's correction (Phys. Rev. B 89, 195205), and count from that method's own band edges. The ions beyond the cell are added, as a second vibration that a point charge displaces, to the relaxation energies, Huang–Rhys factors, light, barriers and cross-sections. Cross-sections follow Alkauskas, Yan and Van de Walle (Phys. Rev. B 90, 075202), on each method's anharmonic curves. All take HSE06's electron–phonon coupling with the bands within 26 meV of the edge, uncorrected for the cell's charge, and a point charge's Sommerfeld factor at HSE06's harmonic mean mass. That analysis is by our own code. There is no spin–orbit coupling, dispersion term, vibrational entropy or narrowing of the gap by vibrations.", "lab_check": {"result": "This kind missed most of the marks that were set before it was compared with measurements. Only its levels passed. The figures are HSE06's, mostly for Si, Ge and GaN, and no gate oxide or silicon nitride was checked.", "levels": "Passed in HSE06 and DD-r²SCAN, and missed in the other two. 55 of 57 were found, and missed by 0.13 eV on average (10% of the gap), and by up to 0.67. DD-r²SCAN's missed by 0.13, HISS's by 0.18 and r²SCAN's by 0.28. Differences within a host missed by 0.14 eV, which is 90% of their mean size, though those over 0.2 eV had the right sign in 93% of pairs. The only three in oxides (Ga₂O₃ and ZnO) were all about 0.4 eV too shallow (34 to 71% of their depth). HSE06's gaps of GaN and AlN are 8% too narrow, and the other hybrids' 5 to 16% too wide. Oxides' gaps may be further off.", "relaxation_energies": "Missed. 20 were too large by 0.17 eV on average (53% of the measured mean), as an offset and not a factor, and the other hybrids' were larger still. In GaN about 0.07 eV of that comes from how the measured ones are defined. Changes within a host were good to 28%, and those over 0.1 eV had the right sign in 96% of pairs. Ten phonon energies were 37% too low, largely as they leave out the ions beyond the cell.", "light": "Missed. All 16 energies were too low, by 0.45 eV on average (17%; DD-r²SCAN's missed by 12% and HISS's by 11%) and by up to 1.3 in ZnO, though changes over 0.2 eV within a host all had the right sign. Ten widths in GaN were within 11% on average, but their order was unreliable.", "cross_sections": "Missed badly. 30 of 44 got a value. The 16 that release under three times their relaxation energy were off by a median factor of 10, and by up to 10⁵. The other 14 were off by a median factor of about 6,000, and by up to 10¹⁰ or more, nearly all too low, as were all 7 at attractive centres.", "barriers": "Missed. The cross-sections' own had a value for only 11, which missed by 0.02 eV on average, or as much as their size. Of the 16 classical barriers on the curves, 8 were under 0.1 eV, and the rest were 0.12 to 2.3 eV. So a high barrier or a small cross-section here doesn't show that the real capture is slow."}, "known_error": "A random sample, of 69 levels of 25 defects, was repeated in HSE06 in a cell about twice as large, at one k-point. In gaps over 2 eV the levels moved by 0.3% of the gap on average, the relaxation energies by 1.5% of their mean and the barriers by 5% of theirs. In narrower gaps those were 1.3%, 7% and 27%, the last mostly in a few cases. Cross-sections typically moved under twofold, but at worst by over 10⁵ (in Ge). By the later, fuller set of those repeats, about one in nine distances between the minima, and one in seven Huang–Rhys factors, moved by 10% or more. Searching 26 crossings in all coordinates changed their barriers by about 20% of their mean, and lowered 5 by over 0.1 eV. In a small cell, VASP's HSE06 repeated 172 sums of the two relaxation energies to 0.3% of their mean in the wider gaps, and to 0.5% in the narrower. In one more it ended in another electronic state, and was 55% higher. A barrier that rests on an extended curve is rough. Searching 61 defects again, with three times the random moves, found a lower state at 7 of their 183 stable charges (4%).", "definitions": "Q is the mass-weighted distance along the straight line from the higher charge's minimum (x = 0) to the lower's (x = 1). A charge's relaxation energy is its energy at the other's structure above its own minimum. Its phonon energy is from the cell's curvature along Q about that minimum, and its Huang–Rhys factor counts the phonons in its relaxation. A barrier on the curves is the least classical energy at which the two states meet, with the carrier at its band's edge. Tunnelling or a crossing off the line can make a real activation energy far lower, and a repulsive centre's field adds to it. Marcus's is (released − λ)²/4λ, for the mean relaxation energy λ, where the two are within twofold. A capture is inverted if it releases more than the final charge's relaxation energy. Light's energies are vertical ones, between the level and that band's edge. They're given where they lie in the gap and both charges keep the carrier on the defect, and don't show that it glows. A width is at half height, for a Gaussian. It takes one vibration along the line for all those in the cell, and so is narrower than they would give wherever soft and stiff ones both take part. A cross-section is for direct capture by many phonons alone, into one final structure, and is the coefficient over √(3kT/m), with the density-of-states mass. It leaves out capture through excited or hydrogen-like states, other vibrations, Auger capture and light, so a real one can be far larger. The carrier is taken to be in its band, though many oxides trap holes by themselves. A host's atom between the sites, with an empty site beside it, has sometimes just swung aside by about 1 Å, with its bonds whole. A small v is a vacancy.", "notes_with_values_in_HSE06_unless_they_name_another_method": ["Some of these results are doubtful; see the notes after them."], "band_gap_eV": {"HSE06": 3.14, "DD-r²SCAN": 3.5, "HISS": 3.68, "r²SCAN": 2.61}, "level_above_valence_band_eV": {"HSE06": 0.49, "DD-r²SCAN": 0.51, "HISS": 0.58, "r²SCAN": 0.16}, "distance_between_the_minima_u½Å": {"HSE06": 1.04, "DD-r²SCAN": 1.06, "HISS": 1.04, "r²SCAN": 0.99}, "longest_move_of_an_atom_Å": {"HSE06": 0.12, "DD-r²SCAN": 0.12, "HISS": 0.11, "r²SCAN": 0.11}, "part_of_each_relaxation_energy_from_ions_beyond_the_cell_eV": 0.09, "states": [{"charge": 1, "net_spin_μB": 0, "structure_in_HSE06": "One Si lies on a 4-fold site of C, with 3 Si at 2.18 to 2.19 Å and 1 Sc at 2.65 Å. One Sc lies 0.87 Å from a 4-fold site of Si, with 4 C at 2.05 to 2.17 Å and 4 Si at 2.56 to 2.65 Å. Those two atoms are 2.65 Å apart.", "relaxation_energy_eV": {"HSE06": 0.38, "DD-r²SCAN": 0.38, "HISS": 0.44, "r²SCAN": 0.3}, "phonon_energy_meV": {"HSE06": 48, "DD-r²SCAN": 48, "HISS": 53, "r²SCAN": 44}, "Huang_Rhys_factor": {"HSE06": 6.7, "DD-r²SCAN": 6.8, "HISS": 7.4, "r²SCAN": 5.5}}, {"charge": 0, "net_spin_μB": 1, "structure_in_HSE06": "One Si lies on a 4-fold site of C, with 3 Si at 2.17 to 2.18 Å and 1 Sc at 2.52 Å. One Sc lies 0.75 Å from a 4-fold site of Si, with 4 C at 2.07 to 2.28 Å and 4 Si at 2.52 to 2.63 Å. Those two atoms are 2.52 Å apart.", "relaxation_energy_eV": {"HSE06": 0.41, "DD-r²SCAN": 0.42, "HISS": 0.48, "r²SCAN": 0.35}, "phonon_energy_meV": {"HSE06": 50, "DD-r²SCAN": 49, "HISS": 56, "r²SCAN": 47}, "Huang_Rhys_factor": {"HSE06": 7.2, "DD-r²SCAN": 7.4, "HISS": 7.8, "r²SCAN": 6.2}}], "electron_capture": {"reaction": "Sc_Si–Si_C(+1) + e⁻ → Sc_Si–Si_C(0)", "centre": "attractive", "energy_released_eV": {"HSE06": 2.65, "DD-r²SCAN": 2.99, "HISS": 3.1, "r²SCAN": 2.45}, "barrier_on_the_curves_eV": {"HSE06": "over 2.5", "DD-r²SCAN": "over 2.5", "HISS": "over 2.5", "r²SCAN": "over 2.5"}, "Marcus's_barrier_eV": {"HSE06": "over 2.5", "DD-r²SCAN": "over 2.5", "HISS": "over 2.5", "r²SCAN": "over 2.5"}, "emitted_light_eV": {"HSE06": 2.24, "DD-r²SCAN": 2.58, "HISS": 2.62, "r²SCAN": 2.1}, "its_width_at_0_K_eV": {"HSE06": 0.39, "DD-r²SCAN": 0.39, "HISS": 0.43, "r²SCAN": 0.36}, "absorbed_light_that_frees_the_carrier_eV": {"HSE06": 3.03, "DD-r²SCAN": 3.37, "HISS": 3.54}, "doubts_on_the_cross_section": "In HSE06 the capture releases over three times its relaxation energy, where one vibration gives far too little, and other routes usually take over. An attractive centre often captures much faster through its hydrogen-like states.", "direct_multiphonon_cross_section_at_300_K_cm²": {"HSE06": "under 1e-24", "DD-r²SCAN": "under 1e-24", "HISS": "under 1e-24", "r²SCAN": "under 1e-24"}, "in_HSE06": {"coupling_eV_per_u½Å": 0.013, "coupling_taken_at": "Sc_Si–Si_C(0)", "Sommerfeld_factor_at_300_K": 9.5}}, "hole_capture": {"reaction": "Sc_Si–Si_C(0) + h⁺ → Sc_Si–Si_C(+1)", "centre": "neutral", "energy_released_eV": {"HSE06": 0.49, "DD-r²SCAN": 0.51, "HISS": 0.58, "r²SCAN": 0.16}, "barrier_on_the_curves_eV": {"HSE06": 0.01, "DD-r²SCAN": 0.01, "HISS": 0.01, "r²SCAN": 0.02}, "Marcus's_barrier_eV": {"HSE06": 0.01, "DD-r²SCAN": 0.01, "HISS": 0.01, "r²SCAN": 0.02}, "emitted_light_eV": {"HSE06": 0.11, "DD-r²SCAN": 0.13, "HISS": 0.14}, "absorbed_light_that_frees_the_carrier_eV": {"HSE06": 0.9, "DD-r²SCAN": 0.93, "HISS": 1.06, "r²SCAN": 0.51}, "direct_multiphonon_cross_section_at_300_K_cm²": {"HSE06": 1.1e-15, "DD-r²SCAN": 1e-15, "HISS": 9.2e-16, "r²SCAN": 6.2e-16}, "its_range_among_the_hybrids_in_decades": 0.1, "in_HSE06": {"coupling_eV_per_u½Å": 0.016, "coupling_taken_at": "Sc_Si–Si_C(+1)", "Sommerfeld_factor_at_300_K": 1.0, "coefficient_at_300_K_cm³_per_s": 9.7e-09, "cross_section_cm²": {"150 K": 1.5e-15, "450 K": 8.8e-16}, "its_activation_energy_near_300_K_eV": -0.01}}, "agreement_between_methods": {"the_level_lies": {"in the gap's lower half": "HSE06, DD-r²SCAN, HISS and r²SCAN"}, "the_lower_barrier_on_the_curves_is": {"the hole's": "HSE06, DD-r²SCAN, HISS and r²SCAN"}, "the_electron's_capture_is": {"inverted": "HSE06, DD-r²SCAN, HISS and r²SCAN"}, "the_hole's_capture_is": {"inverted": "HSE06, DD-r²SCAN and HISS", "not inverted": "r²SCAN"}, "range_of_λ_among_the_hybrids_as_percent_of_its_mean": 16}, "atoms_in_HSE06": {"orbital_that_takes_the_carrier": "By Löwdin's projections at x = 0.5 and one k-point, which can make like atoms differ, it has 41% on Si1 (mostly p) and 13% on Sc1 (mostly d), and 5% on the half of the atoms that is furthest from the defect.", "bonds_and_near_distances_that_change_most_Å_from_+1_to_0": ["Si1–Sc1 2.645 → 2.524", "C4–Sc1 2.171 → 2.283", "Si7–C3 1.932 → 1.861", "Si5–Sc1 2.560 → 2.630", "Si6–C2 1.925 → 1.861", "Si6–Sc1 2.568 → 2.632"], "columns": "atom | place at x = 0, in Å from the defect's middle | move to x = 1, in Å | moments at x = 0 and 1, in μB", "nearest_atoms": ["Si1 | -0.02 -0.02 1.32 | 0.02 0.02 -0.01 | 0.00 0.38", "Sc1 | 0.02 0.02 -1.32 | -0.02 -0.01 0.11 | 0.00 0.19", "C1 | 1.79 1.03 -1.11 | 0.01 0.01 -0.04 | 0.00 0.03", "C2 | -1.76 1.01 -1.08 | -0.03 0.02 -0.07 | 0.00 0.03", "C3 | -0.01 -2.02 -1.07 | 0.00 -0.04 -0.07 | 0.00 0.03", "C4 | 0.00 0.00 -3.49 | 0.00 0.00 0.00 | 0.00 0.01", "Si2 | -1.79 -1.04 2.09 | 0.03 0.02 0.00 | 0.00 0.03", "Si3 | 1.77 -1.02 2.07 | -0.02 0.01 0.02 | 0.00 0.04", "Si4 | 0.00 2.04 2.07 | 0.00 -0.02 0.03 | 0.00 0.04", "Si5 | 1.69 0.98 -3.01 | -0.02 -0.01 0.01 | 0.00 0.01", "Si6 | -1.68 0.96 -3.00 | 0.01 0.00 0.00 | 0.00 0.01", "Si7 | -0.01 -1.92 -3.00 | 0.00 0.00 0.00 | 0.00 0.01"]}, "curves_in_HSE06": {"columns": "x | Q in u½Å | the cell's energy in eV above its own minimum, of Sc_Si–Si_C(+1) | of Sc_Si–Si_C(0). Brackets mark a point that the curve leaves out, as one charge's electrons are changing their state there or before it, and a dash one that wasn't obtained.", "points": ["-2.71 | -2.82 | 2.617 | 4.610", "-2.03 | -2.11 | 1.416 | 3.045", "-1.37 | -1.42 | 0.615 | 1.837", "-0.69 | -0.71 | 0.149 | 0.925", "0.00 | 0.00 | 0.000 | 0.325", "0.25 | 0.26 | 0.019 | 0.183", "0.50 | 0.52 | 0.074 | 0.081", "0.75 | 0.78 | 0.164 | 0.020", "1.00 | 1.04 | 0.288 | 0.000", "1.65 | 1.72 | 0.763 | 0.142", "2.34 | 2.43 | (1.413) | 0.608", "3.02 | 3.13 | – | 1.413", "3.71 | 3.85 | – | 2.617"]}, "host_crystal": {"primitive_cell_Å": ["3.0779 0.0000 0.0000", "-1.5390 2.6655 0.0000", "0.0000 0.0000 10.0772"], "supercell_matrix": [[0, 4, 0], [2, -1, -1], [-5, -2, 0]], "nearest_image_Å": 12.3, "means_over_directions_in_r²SCAN": {"optical_permittivity": 6.64, "static_permittivity": 10.0, "mean_longitudinal_optical_phonon_meV": 121}, "masses_of_one_band_and_valley_in_HSE06": {"electron": {"density_of_states": 0.35, "harmonic_mean": 0.34}, "hole": {"density_of_states": 1.6, "harmonic_mean": 0.68}}}, "notes_on_the_results": {"notes_with_values_in_HSE06_unless_they_name_another_method": ["This Sc_Si–Si_C(+1) lies 0.42 eV above the lowest that was found at that charge, which lies on the hexagonal site of C and the quasi-cubic site of Si. The level between the two charges' lowest states, which needs a change of site, is at 0.91 eV from the valence band's edge.", "At the other charge's structure Sc_Si–Si_C(+1) has a lower electronic state than the one whose values are given: by 0.06 eV in DD-r²SCAN (net spin 2 μB) and 0.11 eV in r²SCAN (net spin 2 μB)."]}, "run_times": ["HSE06 relaxation and search for lower electronic states in our DFT code, 4 runs (160 atoms): 22 to 30 s each on one H100.", "HSE06 in our DFT code: both charges' relaxations, the points of both curves, and the searches for lower electronic states (160 atoms): 207 s on one H100.", "HSE06 relaxation of the perfect supercell, and band edges in the primitive cell, in our DFT code (160 atoms): 12 s on one H200.", "HSE06 electron–phonon couplings with the band edges in our DFT code (160 atoms): 109 s on one H100.", "DD-r²SCAN in our DFT code: both charges' relaxations, the points of both curves, and the searches for lower electronic states (160 atoms): 340 s on one H100.", "DD-r²SCAN relaxation of the perfect supercell, and band edges in the primitive cell, in our DFT code (160 atoms): 15 s on one H100.", "HISS in our DFT code: both charges' relaxations, the points of both curves, and the searches for lower electronic states (160 atoms): 289 s on one H100.", "HISS relaxation of the perfect supercell, and band edges in the primitive cell, in our DFT code (160 atoms): 33 s on one H200.", "r²SCAN in our DFT code: both charges' relaxations, the points of both curves, and the searches for lower electronic states (160 atoms): 1,205 s on 32 vCPUs (Intel Xeon 6975P-C).", "r²SCAN relaxation of the perfect supercell, and band edges in the primitive cell, in our DFT code (160 atoms): 17 s on 32 vCPUs (AMD EPYC)."]}